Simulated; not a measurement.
{"fragment": "TaF2", "formula": "TaF2", "face": "Al₃Ta(110)", "about": "Part of a network of reactions for the thermal atomic layer deposition of Al3Ta on itself. The slab was cut from the crystal at rev-vdW-DF2's lattice (a = 3.846, c = 8.550 Å), and is 8.1 Å thick, with its lowest 57% of atoms held and Al outermost. In rev-vdW-DF2 it had the lowest surface energy of 23 endings of 9 low-index faces that aren't polar, each in its smallest cell, at chemical potentials midway between those of the film's equilibria with its two neighbouring solids. In rev-vdW-DF2's tests of this slab with Cl, CO and an adatom, a finer k-mesh than the energies' moved an energy of adsorption by up to 0.01 eV (0.7%), a wider cell (where the site was the same) by 0.01 eV (0.6%), and more held layers by 0.04 eV (2.3%), where the percentages are of those energies' mean size.", "method": "Plane-wave PAW DFT. rev-vdW-DF2 made the structures and vibrations, from starts that learned potentials proposed, and r²SCAN+rVV10, optB88-vdW and RPBE are single points on those structures. optB88-vdW is close kin to rev-vdW-DF2, so their agreement shows little, and RPBE has no dispersion, so it binds large fragments too weakly. A star marks what is adsorbed. Each fragment is alone in its cell on a clean face, where a film that grows is crowded and rough. Energies are electronic, with no zero-point energy unless they say so. The slab is Al66Ta18, with its lowest 48 atoms held, in a cell of 1.40 nm² by 25 Å, with a dipole correction. Its k-mesh is 2×2 shifted for structures and 3×3 for energies, which are extrapolated from a Gaussian smearing of 0.2 eV. Each energy had a search for lower electronic states. rev-vdW-DF2's also tested for a magnet, and the other methods have spin only where it found one. Free molecules and solids were relaxed in rev-vdW-DF2 too, in cells and meshes of their own, and each method has one cutoff for them and the slab. Atoms count as bonded within 1.22 times the sum of their covalent radii plus 0.1 Å, and hollows of different stacking aren't told apart. Wavenumbers are with the slab held still, so by the reduced mass the stretch of a bond to one of its atoms is too low, by up to about half where that atom is much the lighter.", "search": "The learned potential PET-MAD relaxed 112 starts, which were made by docking it at random sites. It then tried 64 changes to the lowest. Another learned potential relaxed 144 more starts. DFT relaxed 5 of the proposed structures.", "known_errors": ["Against 9 binding energies of H, O and small molecules on Ru, Rh and Ir, derived from measurements, the mean absolute error was 0.33 eV (29% of the mean size) in rev-vdW-DF2, 0.49 (43%) in r²SCAN+rVV10, 0.33 (29%) in optB88-vdW and 0.29 (25%) in RPBE. In rev-vdW-DF2, all of them were too strong. RPBE's error is mostly that of NH₃ and two alkanes, which it binds too weakly or not at all. In rev-vdW-DF2, 7 differences between them of over 0.2 eV (0.61 on average) were 25% off, and 100% had the right sign. So rev-vdW-DF2 missed our pass mark (0.2 eV and 25%, with differences under 50% off and 85% right in sign). Trends between faces are barely tested. No measured case had a halogen, a precursor or a large ligand, or was on Mo or a compound.", "In all 26 whole reactions that were checked against tabulated enthalpies (of metal halides, carbonyls and RuO₄), all four methods put the way from the gaseous precursor to the film too far uphill, by a mean 1.6 to 1.9 eV a molecule (47% to 57% of the mean size). Their spread doesn't show this error, and how it's shared among the steps is unknown.", "A random 75 early fragments were searched again, about three times as hard and from another seed. In rev-vdW-DF2 that found a state over 0.1 eV lower (3% of a mean formation energy) in 6 of them, by at most 0.8 eV. The larger ones among them had had about 50 to 65 starts on PET-MAD, where later ones have 112."], "first_starts_that_became_something_else_on_PET-MAD": {"TaF* + F*": 8}, "formation_energy_eV": {"reaction": "Ta(solid) + 2 HF(g) → TaF2* + H2(g)", "rev-vdW-DF2": -2.05, "r²SCAN+rVV10": -2.21, "optB88-vdW": -2.25, "RPBE": -1.86, "range": "0.39 eV, 19% of their mean size (0.20 eV without RPBE)", "signs": "agree"}, "in_rev-vdW-DF2": {"bonded": "Ta to 5 Al and 1 Ta", "bonds_to_the_slab_Å": {"Ta1–Al(s)": [2.7, 2.7, 3.16, 3.31, 3.31], "Ta1–Ta(s)": [2.82]}, "own_bonds_Å": {"Ta1–F2": 1.89, "Ta1–F3": 1.9}, "bader_charge_e": -0.57, "bader_charges_e": {"Ta1": 0.8, "F2": -0.68, "F3": -0.68}, "work_function_eV": {"clean": 4.01, "with_it": 4.38}, "d_band_centre_of_the_bonded_atoms_when_clean_eV": 0.47, "largest_move_of_a_slab_atom_Å": 0.17, "wavenumbers_cm-1": "29 75 102 105 114 141 167 592 611", "poses_and_their_eV_above_it_on_the_structures_mesh": [["Ta to 5 Al and 1 Ta", 0.0], ["Ta to 4 Al and 1 Ta; F to 1 Al", 0.14], ["Ta to 4 Al and 1 Ta; F to 1 Al (×2)", 0.17], ["Ta to 4 Al and 1 Ta; F to 1 Al (×2)", 0.27]], "structure_Å": "Ta1 0.00 0.00 1.41; F2 -1.50 0.00 2.57; F3 1.60 0.00 2.43; Ta(s) -0.77 0.00 -1.31; Al(s) 1.95 0.00 -1.07; Al(s) -2.11 2.12 0.00; Al(s) 0.63 -2.27 0.09; Al(s) 0.63 2.27 0.09; Al(s) -2.12 -2.12 0.00"}, "run_times": ["a search for a fragment's poses with the learned potential PET-MAD (87 atoms): 699 s on 16 vCPUs (Intel Xeon).", "relaxations with a learned potential, and not DFT (87 atoms): 16 s on one shared H100.", "rev-vdW-DF2 relaxation of a slab, 6 runs (84 to 87 atoms): 35 to 229 s each on 16 vCPUs (AMD EPYC, Intel Xeon).", "rev-vdW-DF2 single point on a slab, with a search for lower electronic states, 3 runs (84 to 87 atoms): 18 to 311 s each on 16 vCPUs (AMD EPYC, Intel Xeon).", "r²SCAN+rVV10 single point on a slab, with a search for lower electronic states, 2 runs (84 to 87 atoms): 126 to 234 s each on 16 vCPUs (AMD EPYC, Intel Xeon).", "optB88-vdW single point on a slab, with a search for lower electronic states, 2 runs (84 to 87 atoms): 29 to 46 s each on 16 vCPUs (AMD EPYC).", "RPBE single point on a slab, with a search for lower electronic states, 2 runs (84 to 87 atoms): 28 to 71 s each on 16 vCPUs (AMD EPYC, Intel Xeon).", "rev-vdW-DF2 force constants of an adsorbate by finite differences in the DFT code (87 atoms): 413 s on 16 vCPUs (Intel Xeon)."]}